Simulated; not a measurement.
{"formula": "Ca4NF5", "space_group": "Immm", "property": "Seebeck coefficient against doping and temperature", "of": {"carriers": "electrons"}, "method": {"name": "Boltzmann equation at a constant relaxation time, on HSE06's bands with spin–orbit coupling, as our own script fitted them to its levels and r²SCAN's", "program": "The DFT code and BoltzTraP2 26.3.1", "known_error": "In our only tests with gaps over 1 eV in r²SCAN, on three oxides and TiCoSb, whose gaps reach 2.2 eV, it fell short of all 14 measured coefficients, typically by a third."}, "notes": ["BoltzTraP2 interpolated the bands from 137 k-points that symmetry leaves distinct, and misses further points near the edges by about 1 meV.", "Each mass is that of one parabolic band with as many electrons and the same conductivity or Seebeck coefficient.", "The values without an axis are for grains of all orientations side by side.", "While one sign of carrier conducts, the coefficient depends on how the relaxation time changes with energy, and not on its length. The second set of values has scattering in proportion to the density of states, which in doped crystals missed measurements by more, nearly always falling short, and sometimes had the wrong sign.", "The highest power factor is sought among the dopings of 10¹⁷ to 10²¹ per cm³ that give the coefficient the carriers' own sign, and leave the Fermi level within 0.5 eV of the gap.", "Doping only moves the Fermi level in the static crystal's bands, which is crude at 10²¹ per cm³. Phonon drag and polarons are left out, and whether the crystal can be so doped or so heated isn't calculated.", "The remaining notes are on the crystal's structure and ground state.", "The gap of a halide in r²SCAN is typically 25 to 35% too narrow, by our tests."], "caution": "Some of these results are doubtful; see the notes after them.", "values": {"net_doping_per_cm3": [1e+18, 1e+19, 1e+20, 1e+21], "seebeck_coefficient_microvolt_per_K": {"300 K": [-412, -220, -73, null], "600 K": [-503, -307, -131, null], "900 K": [-557, -360, -175, null]}, "seebeck_coefficient_with_scattering_by_density_of_states_microvolt_per_K": {"300 K": [-362, -176, -47, null], "600 K": [-452, -258, -92, null], "900 K": [-505, -308, -129, null]}, "seebeck_coefficient_by_axis_microvolt_per_K": {"a": {"300 K": [-412, -220, -73, null], "600 K": [-503, -307, -131, null], "900 K": [-557, -360, -176, null]}, "b": {"300 K": [-412, -221, -73, null], "600 K": [-504, -308, -132, null], "900 K": [-558, -361, -176, null]}, "c": {"300 K": [-411, -220, -72, null], "600 K": [-502, -306, -130, null], "900 K": [-556, -359, -174, null]}}, "conductivity_over_relaxation_time_1e18_per_ohm_m_s": {"300 K": [0.052, 0.52, 4.9, null], "600 K": [0.05, 0.5, 4.8, null], "900 K": [0.048, 0.48, 4.7, null]}, "conductivity_over_relaxation_time_by_axis_1e18_per_ohm_m_s": {"a": {"300 K": [0.057, 0.56, 5.4, null], "600 K": [0.055, 0.54, 5.2, null], "900 K": [0.053, 0.53, 5.1, null]}, "b": {"300 K": [0.05, 0.5, 4.8, null], "600 K": [0.048, 0.48, 4.7, null], "900 K": [0.047, 0.47, 4.5, null]}, "c": {"300 K": [0.05, 0.49, 4.7, null], "600 K": [0.048, 0.47, 4.6, null], "900 K": [0.046, 0.46, 4.4, null]}}, "fermi_level_above_the_conduction_band_bottom_eV": {"300 K": [-0.06, 0.01, 0.14, null], "600 K": [-0.17, -0.05, 0.12, null], "900 K": [-0.31, -0.13, 0.1, null]}, "conductivity_mass_in_electron_masses": {"300 K": [0.54, 0.54, 0.57, null], "600 K": [0.56, 0.56, 0.58, null], "900 K": [0.58, 0.58, 0.6, null]}, "seebeck_mass_in_electron_masses": {"300 K": [0.53, 0.53, 0.54, null], "600 K": [0.54, 0.54, 0.55, null], "900 K": [0.55, 0.55, 0.55, null]}, "highest_power_factor_over_relaxation_time_1e10_W_per_m_K2_s": {"300 K": 3.0, "600 K": 8.3, "900 K": 15}, "doping_at_that_power_factor_per_cm3": {"300 K": 4e+19, "600 K": 9e+19, "900 K": 2e+20}, "seebeck_coefficient_at_that_power_factor_microvolt_per_K": {"300 K": -129, "600 K": -136, "900 K": -133}, "gap_of_these_bands_eV": 3.56}, "structure": {"cell": {"a": 3.558, "b": 6.419, "c": 13.061}, "sites": [["Ca", "4g", 0, 0.254, 0], ["Ca", "4i", 0, 0, 0.3105], ["N", "2c", 0.5, 0.5, 0], ["F", "2b", 0, 0.5, 0.5], ["F", "8l", 0, 0.2644, 0.175]], "relaxed_in": "r²SCAN", "starting_structure": "a calculated one from the Alexandria database"}, "ground_state": {"method": "r²SCAN", "program": "dft", "energy_above_hull_meV_per_atom": 39, "magnetic_order": "none"}, "notes_on_the_results": {"notes": ["The bands are r²SCAN's, corrected by a fit to HSE06's own levels at 43 k-points. Near the edges the fit misses a point that is left out of it by about 2 meV, on average.", "The bands have a gap of 3.56 eV, against a gap of 2.77 eV in r²SCAN with spin–orbit coupling.", "Within 0.3 eV of their bottom, the conduction bands have minima at Γ (one valley).", "A null Seebeck coefficient at one doping is where the Fermi level would lie over 0.5 eV beyond the gap, which wasn't calculated."]}, "run_times": {"this_property": ["r²SCAN+SOC single point with band energies, 5 runs (10 atoms, 60 k-points): from 6 s (bands at 15 k-points) to 21 s (bands at 69 k-points) on 16 vCPUs, summing to 57 s.", "Gaussian-process model of a hybrid's correction to the bands, 3 runs: 1 to 2 s each on 4 vCPUs (AMD EPYC), summing to 4 s.", "HSE06+SOC single point with band energies, 2 runs (10 atoms, 45 k-points, light settings): 39 s (bands at 18 k-points) and 76 s (bands at 13 k-points) on 16 vCPUs.", "BoltzTraP2, band interpolation and Boltzmann transport (10 atoms, 6 bands, 137 irreducible k-points): 5 s on 4 vCPUs (AMD EPYC).", "BoltzTraP2, band interpolation and search for valleys (10 atoms, 6 bands, 137 irreducible k-points): 3 s on 4 vCPUs (AMD EPYC).", "Together these used 47 vCPU-minutes."]}}